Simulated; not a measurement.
{"formula": "Mg14ZnNiO16", "space_group": "Pmmm", "property": "electric field gradients and quadrupole couplings", "method": {"name": "r²SCAN+U (U = 2.4 eV on Ni)", "program": "our DFT code", "known_error": "In our tests on 74 crystals, none a known magnet or with a U, 83 quadrupole couplings lay typically 10% from the measured ones, but small ones can be far off, and in four salts with nearly degenerate d orbitals Fe's Mössbauer splittings were mostly 1.6 to 3 times too large."}, "notes": ["The gradients are for atoms at rest. Vzz is the tensor's principal value of largest size. A coupling is the size of eQVzz/h, for the isotope's tabulated quadrupole moment Q (Stone, IAEA, INDC(NDS)-0833, 2021). A site's number counts its element's sites in the structure's order.", "The gradient at Ni is less sure than the known error says. In our repeats of gradients over 0.3 × 10²¹ V/m² that passed our other checks, our DFT code's and VASP's sizes differed by over a quarter at 17 of 48 sites of Ni and 12 of 44 of Ir, against 4% of all others.", "The gradients are those of the magnetic state, whose order, uneven filling of the orbitals or slight distortion can give a site a gradient or an asymmetry that the structure's symmetry forbids. Where it makes a site's atoms differ, the largest is given. An NQR line leaves out the hyperfine field of that order, which would split it.", "The remaining notes are on the crystal's structure and ground state.", "In our tests on oxides of divalent Mn or Ni, the gap in r²SCAN with a U was mostly too narrow, by up to 1.8 eV.", "r²SCAN+U can choose the wrong magnetic order, or give one to a crystal that really has none."], "caution": "Some of these results are doubtful; see the notes after them.", "structure": {"cell": {"a": 4.207, "b": 8.412, "c": 8.417}, "sites": [["Mg", "1a", 0, 0, 0], ["Mg", "1c", 0, 0, 0.5], ["Mg", "2o", 0.5, 0.2503, 0], ["Mg", "2p", 0.5, 0.2512, 0.5], ["Mg", "2s", 0.5, 0, 0.2501], ["Mg", "2t", 0.5, 0.5, 0.2511], ["Mg", "4u", 0, 0.2508, 0.2505], ["Zn", "1e", 0, 0.5, 0], ["Ni", "1g", 0, 0.5, 0.5], ["O", "1b", 0.5, 0, 0], ["O", "1d", 0.5, 0, 0.5], ["O", "1f", 0.5, 0.5, 0], ["O", "1h", 0.5, 0.5, 0.5], ["O", "2m", 0, 0.2473, 0], ["O", "2n", 0, 0.2487, 0.5], ["O", "2q", 0, 0, 0.2503], ["O", "2r", 0, 0.5, 0.2519], ["O", "4v", 0.5, 0.2508, 0.25]], "relaxed_in": "r²SCAN+U (U = 2.4 eV on Ni)", "starting_structure": "a calculated one from the Materials Project"}, "values": {"sites": {"Mg1": {"Vzz_1e21_V_per_m2": -0.142, "asymmetry": 0.48, "isotope": "25Mg", "quadrupole_coupling_size_MHz": 0.683, "highest_NQR_line_MHz": 0.197}, "Mg2": {"Vzz_1e21_V_per_m2": 0.104, "asymmetry": 0.41, "isotope": "25Mg", "quadrupole_coupling_size_MHz": 0.498, "highest_NQR_line_MHz": 0.145}, "Mg3": {"Vzz_1e21_V_per_m2": -0.04, "asymmetry": 0.44, "isotope": "25Mg", "quadrupole_coupling_size_MHz": 0.194, "highest_NQR_line_MHz": 0.056}, "Mg4": {"Vzz_1e21_V_per_m2": -0.028, "asymmetry": 0.82, "isotope": "25Mg", "quadrupole_coupling_size_MHz": 0.135, "highest_NQR_line_MHz": 0.037}, "Mg5": {"Vzz_1e21_V_per_m2": 0.086, "asymmetry": 0.17, "isotope": "25Mg", "quadrupole_coupling_size_MHz": 0.416, "highest_NQR_line_MHz": 0.124}, "Mg6": {"Vzz_1e21_V_per_m2": -0.21, "asymmetry": 0.09, "isotope": "25Mg", "quadrupole_coupling_size_MHz": 1.0, "highest_NQR_line_MHz": 0.3}, "Mg7": {"Vzz_1e21_V_per_m2": 0.052, "asymmetry": 0.77, "isotope": "25Mg", "quadrupole_coupling_size_MHz": 0.251, "highest_NQR_line_MHz": 0.069}, "Zn": {"Vzz_1e21_V_per_m2": 0.69, "asymmetry": 0.41, "Vzz_axis": "along c (towards a neighbouring O)", "isotope": "67Zn", "quadrupole_coupling_size_MHz": 2.04, "highest_NQR_line_MHz": 0.594}, "Ni": {"Vzz_1e21_V_per_m2": -0.74, "asymmetry": 0.08, "isotope": "61Ni", "quadrupole_coupling_size_MHz": 2.92, "highest_NQR_line_MHz": 1.46}, "O1": {"Vzz_1e21_V_per_m2": -0.076, "asymmetry": 0.88, "isotope": "17O", "quadrupole_coupling_size_MHz": 0.047, "highest_NQR_line_MHz": 0.013}, "O2": {"Vzz_1e21_V_per_m2": 0.058, "asymmetry": 0.06, "isotope": "17O", "quadrupole_coupling_size_MHz": 0.036, "highest_NQR_line_MHz": 0.011}, "O3": {"Vzz_1e21_V_per_m2": 3.9, "asymmetry": 0.03, "isotope": "17O", "quadrupole_coupling_size_MHz": 2.41, "highest_NQR_line_MHz": 0.724}, "O4": {"Vzz_1e21_V_per_m2": 5.08, "asymmetry": 0.01, "isotope": "17O", "quadrupole_coupling_size_MHz": 3.14, "highest_NQR_line_MHz": 0.943}, "O5": {"Vzz_1e21_V_per_m2": 1.8, "asymmetry": 0.04, "isotope": "17O", "quadrupole_coupling_size_MHz": 1.11, "highest_NQR_line_MHz": 0.334}, "O6": {"Vzz_1e21_V_per_m2": 2.42, "asymmetry": 0.03, "isotope": "17O", "quadrupole_coupling_size_MHz": 1.5, "highest_NQR_line_MHz": 0.449}, "O7": {"Vzz_1e21_V_per_m2": -0.048, "asymmetry": 0.3, "isotope": "17O", "quadrupole_coupling_size_MHz": 0.03, "highest_NQR_line_MHz": 0.009}, "O8": {"Vzz_1e21_V_per_m2": 4.34, "asymmetry": 0.01, "isotope": "17O", "quadrupole_coupling_size_MHz": 2.69, "highest_NQR_line_MHz": 0.806}, "O9": {"Vzz_1e21_V_per_m2": -0.01, "asymmetry": 0.85, "isotope": "17O", "quadrupole_coupling_size_MHz": 0.0064, "highest_NQR_line_MHz": 0.0017}}}, "ground_state": {"method": "r²SCAN+U", "program": "our DFT code", "energy_above_hull_meV_per_atom": 6, "magnetic_order": "antiferromagnetic"}, "notes_on_the_results": {"notes": ["Where the asymmetry is near 1, Vzz's sign and axis say little."]}, "run_times": {"this_property": ["Our DFT code, r²SCAN+U single point with electric field gradients (64 atoms, 90 k-points, spin-polarised): 57 s on 16 vCPUs (AMD EPYC)."]}}